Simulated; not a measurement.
{"material": "amorphous Nb₀.₈Y₀.₂O₂.₃ on 4H-SiC", "family": "amorphous insulators on GaN and silicon carbide", "design": {"channel": "4H-SiC", "host": "Nb", "guest": "Y", "share": 0.2, "nitrogen": 0}, "what": "one cell of amorphous Nb₀.₈Y₀.₂O₂.₃", "formula": "Nb24Y6O69", "method": "Quenched from the melt with the learned potential PET-MAD, which also gave the vibrations, and relaxed with its cell in r²SCAN (our DFT code). The gap with vibrations is from one snapshot, so its difference from the gap at rest is noisy. A gap is at Γ. It passes over one filled level for every 20 anions, and up to as many empty ones that are spread over fewer than ten atoms. Our DFT code is version 0.2.0, and VASP is version 6.6.1, in our patched build r10. PET-MAD gives forces in two ways, as the gradient of its energy and by a quicker direct prediction, which needn't agree with it. This cell was quenched with the gradient, and the glasses in the method's own check against measurements with the direct forces. The optical permittivity is from r²SCAN in VASP.", "check_against_measurements": {"summary": "Barriers for holes were compared with 18 photoemission values from three groups, mostly of simple oxides on GaN. A change of insulator within one group's values was 0.63 eV off, against 1.03 eV for predicting no change, but among the metal oxides alone it was hardly better than predicting no change. Barriers for electrons failed the same check (1.6 eV off, no better than no change), and oxynitrides, the interface's own dipole and the other properties are unchecked.", "properties": {"barrier for holes": {"bar": "missed, with an error in a change of 0.63 eV, where 0.5 was allowed and predicting no change gives 1.03", "least_change_taken_as_resolved": "0.65 eV"}}, "failed": {"barrier for electrons": "an error in a change of 1.63 eV, against a bar of 0.50 and 1.60 for predicting no change"}}, "known_limit": "Against 12 measured cases on GaN and SiC, ten of this method's conduction edges were within about 0.8 eV, as often high as low. MgO's was about 3 eV too low, and that of an oxide of Al and Ti 1.5 eV too high. So a change in the barrier for electrons between insulators was no better than predicting none.", "caveats": ["By our own rule, a cell is partly crystallised if its cations' strongest Bragg peak is over half a perfect crystal's. Glassy ones have 0.15 to 0.4 of it, and some lie between.", "The hybrid's gaps of these glasses can miss those of real films by about 2 eV either way. Silica's is 9.9 eV against a measured 8.9 (Afanas'ev and Stesmans, 2000), and MgO's barriers on GaN are 2.3 eV for holes and 0.1 for electrons, against a measured 1.2 and 2.8 (Supardan and colleagues, 2019)."], "quench_ps": 14.1, "partly_crystallised": false, "density_g_cm3": 4.023, "optical_permittivity_zz": 3.974, "gap_ev": {"r2scan": 3.549, "hse06": 4.57, "dielectric_dependent_pbe0": 5.349, "dielectric_dependent_pbe0_with_vibrations": 5.071}, "cations": {"Nb": {"anions_around": 5.167, "median_bond_angstrom": 1.925}, "Y": {"anions_around": 6.833, "median_bond_angstrom": 2.28}}, "largest_force_left_ev_angstrom": 0.042, "structure_from_learned_potential": {"lattice_angstrom": [[11.736, 0.0, 0.0], [0.0, 11.736, 0.0], [0.0, 0.0, 11.736]], "sites_fractional": [["O", 0.0771, 0.8205, 0.4508], ["Nb", 0.5058, 0.1966, 0.9485], ["Nb", 0.196, 0.0784, 0.6294], ["Nb", 0.9752, 0.4165, 0.2783], ["O", 0.7426, 0.9142, 0.0753], ["O", 0.4353, 0.5914, 0.585], ["O", 0.8566, 0.8359, 0.3494], ["Nb", 0.8181, 0.7497, 0.7711], ["Nb", 0.0688, 0.5966, 0.7744], ["O", 0.0304, 0.1363, 0.3373], ["O", 0.5511, 0.0675, 0.5335], ["O", 0.5119, 0.8302, 0.4763], ["Nb", 0.9862, 0.204, 0.839], ["Y", 0.7566, 0.6438, 0.3425], ["O", 0.9896, 0.5285, 0.9021], ["O", 0.854, 0.2305, 0.9148], ["O", 0.9109, 0.6259, 0.7108], ["O", 0.508, 0.8747, 0.1225], ["Nb", 0.2204, 0.8173, 0.38], ["O", 0.8515, 0.0365, 0.2173], ["Y", 0.9134, 0.6174, 0.0632], ["Nb", 0.5247, 0.4374, 0.2521], ["O", 0.2005, 0.543, 0.8721], ["O", 0.1948, 0.6681, 0.6872], ["O", 0.9078, 0.5595, 0.2593], ["O", 0.4948, 0.047, 0.3127], ["O", 0.2075, 0.1892, 0.5033], ["O", 0.6829, 0.4885, 0.8345], ["O", 0.1406, 0.1728, 0.7313], ["Nb", 0.1204, 0.4438, 0.9896], ["O", 0.9195, 0.2585, 0.7105], ["O", 0.6851, 0.6996, 0.7163], ["Y", 0.6079, 0.535, 0.66], ["O", 0.5678, 0.3423, 0.6867], ["O", 0.8795, 0.292, 0.2602], ["O", 0.7084, 0.1855, 0.3743], ["O", 0.6039, 0.0746, 0.9455], ["Nb", 0.1726, 0.7587, 0.1234], ["O", 0.2597, 0.4357, 0.0575], ["O", 0.0561, 0.4849, 0.6626], ["O", 0.0913, 0.3034, 0.9176], ["O", 0.5073, 0.2814, 0.2784], ["Nb", 0.0984, 0.9097, 0.8633], ["O", 0.1724, 0.8875, 0.002], ["O", 0.7759, 0.4375, 0.6281], ["O", 0.4764, 0.2591, 0.5067], ["Nb", 0.9116, 0.4999, 0.5741], ["O", 0.8714, 0.6199, 0.4896], ["O", 0.8832, 0.8356, 0.6156], ["Nb", 0.6431, 0.4922, 0.9867], ["O", 0.3184, 0.7175, 0.0875], ["O", 0.0589, 0.0051, 0.5728], ["Y", 0.3671, 0.5728, 0.9929], ["O", 0.5959, 0.8516, 0.9069], ["O", 0.0046, 0.0385, 0.8712], ["O", 0.1056, 0.6343, 0.0555], ["O", 0.4329, 0.5227, 0.3469], ["O", 0.2958, 0.9371, 0.4862], ["O", 0.6272, 0.6112, 0.4847], ["Nb", 0.6475, 0.9778, 0.8151], ["O", 0.5514, 0.9412, 0.7023], ["O", 0.9822, 0.8127, 0.1244], ["O", 0.4287, 0.6092, 0.8181], ["O", 0.7642, 0.726, 0.1637], ["O", 0.605, 0.3232, 0.9575], ["Nb", 0.3533, 0.6695, 0.6935], ["Nb", 0.4427, 0.9365, 0.5661], ["Nb", 0.9478, 0.9077, 0.5005], ["O", 0.8146, 0.7116, 0.9233], ["O", 0.6675, 0.4764, 0.2855], ["Nb", 0.5512, 0.1672, 0.3917], ["O", 0.3263, 0.7135, 0.4267], ["O", 0.1533, 0.7068, 0.2731], ["Nb", 0.6244, 0.8023, 0.0561], ["O", 0.8625, 0.0432, 0.4595], ["Nb", 0.8614, 0.1394, 0.3303], ["O", 0.4996, 0.4632, 0.0934], ["Nb", 0.4937, 0.6679, 0.4153], ["O", 0.5708, 0.7028, 0.2882], ["O", 0.3655, 0.0858, 0.6408], ["Nb", 0.1684, 0.2115, 0.3514], ["O", 0.0299, 0.7704, 0.8232], ["O", 0.9577, 0.4124, 0.4447], ["O", 0.1316, 0.3608, 0.3024], ["O", 0.4302, 0.2065, 0.8104], ["O", 0.7909, 0.9197, 0.7946], ["O", 0.7742, 0.4875, 0.0592], ["Y", 0.3813, 0.0117, 0.1763], ["O", 0.1994, 0.949, 0.7532], ["O", 0.5794, 0.6428, 0.0116], ["O", 0.2455, 0.8971, 0.2402], ["Nb", 0.5078, 0.1966, 0.6575], ["Y", 0.7448, 0.3074, 0.7764], ["Nb", 0.8517, 0.8671, 0.1888], ["O", 0.6482, 0.1427, 0.7334], ["O", 0.2698, 0.1435, 0.2612], ["O", 0.4074, 0.1565, 0.0593], ["O", 0.0156, 0.4358, 0.1142], ["O", 0.3848, 0.8208, 0.6732]]}, "structure_after_r2scan": {"lattice_angstrom": [[11.903, -0.075, -0.249], [-0.075, 11.577, 0.089], [-0.249, 0.089, 11.591]], "sites_fractional": [["O", 0.0756, 0.8188, 0.4589], ["Nb", 0.5234, 0.1981, 0.955], ["Nb", 0.2083, 0.0854, 0.6268], ["Nb", 0.9653, 0.4096, 0.2774], ["O", 0.6976, 0.9173, 0.1512], ["O", 0.4417, 0.5875, 0.5759], ["O", 0.8641, 0.8323, 0.3492], ["Nb", 0.819, 0.7527, 0.7576], ["Nb", 0.0732, 0.5986, 0.7745], ["O", 0.0189, 0.1665, 0.3325], ["O", 0.56, 0.0523, 0.5345], ["O", 0.5098, 0.8287, 0.4828], ["Nb", 0.9969, 0.2071, 0.8353], ["Y", 0.7564, 0.6361, 0.3338], ["O", 0.9914, 0.5244, 0.8969], ["O", 0.8727, 0.2238, 0.9172], ["O", 0.9195, 0.6329, 0.7048], ["O", 0.4657, 0.8853, 0.1097], ["Nb", 0.2157, 0.8144, 0.3888], ["O", 0.8765, 0.0356, 0.1938], ["Y", 0.9096, 0.6174, 0.0574], ["Nb", 0.5189, 0.4295, 0.2419], ["O", 0.1995, 0.5465, 0.8844], ["O", 0.2043, 0.6537, 0.6815], ["O", 0.9087, 0.555, 0.2595], ["O", 0.446, 0.0444, 0.3192], ["O", 0.2193, 0.1834, 0.4878], ["O", 0.6782, 0.5037, 0.8316], ["O", 0.1532, 0.1838, 0.7225], ["Nb", 0.1178, 0.4447, 0.0005], ["O", 0.9252, 0.2729, 0.7104], ["O", 0.6858, 0.7033, 0.6993], ["Y", 0.6125, 0.5298, 0.6487], ["O", 0.5769, 0.3385, 0.6918], ["O", 0.852, 0.2943, 0.2509], ["O", 0.6917, 0.139, 0.3329], ["O", 0.6282, 0.0807, 0.9601], ["Nb", 0.1618, 0.7579, 0.1314], ["O", 0.2525, 0.4417, 0.0801], ["O", 0.0566, 0.484, 0.6613], ["O", 0.1021, 0.3025, 0.922], ["O", 0.4992, 0.2762, 0.2841], ["Nb", 0.1182, 0.9152, 0.8649], ["O", 0.1844, 0.9022, 0.0146], ["O", 0.7769, 0.4381, 0.6315], ["O", 0.5032, 0.2519, 0.5059], ["Nb", 0.9119, 0.4927, 0.5737], ["O", 0.8702, 0.6141, 0.4846], ["O", 0.8888, 0.8474, 0.618], ["Nb", 0.6343, 0.5017, 0.9814], ["O", 0.3035, 0.714, 0.0998], ["O", 0.0678, 0.0114, 0.5732], ["Y", 0.3612, 0.5727, 0.0013], ["O", 0.6179, 0.8521, 0.9372], ["O", 0.0178, 0.0373, 0.8574], ["O", 0.0968, 0.6292, 0.063], ["O", 0.4364, 0.5339, 0.3216], ["O", 0.2921, 0.9249, 0.5061], ["O", 0.6243, 0.6117, 0.4687], ["Nb", 0.6516, 0.9738, 0.8354], ["O", 0.534, 0.9608, 0.7298], ["O", 0.9794, 0.8142, 0.1192], ["O", 0.4261, 0.5847, 0.8211], ["O", 0.7723, 0.7196, 0.1558], ["O", 0.6225, 0.3271, 0.9535], ["Nb", 0.3598, 0.6516, 0.6908], ["Nb", 0.442, 0.9305, 0.5805], ["Nb", 0.9558, 0.9158, 0.5016], ["O", 0.8283, 0.7093, 0.9085], ["O", 0.6604, 0.4737, 0.2756], ["Nb", 0.5436, 0.1455, 0.3874], ["O", 0.3318, 0.7124, 0.4172], ["O", 0.1458, 0.7017, 0.2821], ["Nb", 0.592, 0.806, 0.0968], ["O", 0.8707, 0.047, 0.4452], ["Nb", 0.8507, 0.1372, 0.3075], ["O", 0.4938, 0.4449, 0.078], ["Nb", 0.4945, 0.6779, 0.4015], ["O", 0.5703, 0.7277, 0.2714], ["O", 0.3765, 0.0891, 0.6324], ["Nb", 0.1621, 0.2249, 0.3407], ["O", 0.0582, 0.7707, 0.8237], ["O", 0.9432, 0.4008, 0.4451], ["O", 0.1258, 0.3813, 0.3115], ["O", 0.4492, 0.196, 0.8128], ["O", 0.7879, 0.9203, 0.7944], ["O", 0.7644, 0.4951, 0.058], ["Y", 0.343, 0.0222, 0.1598], ["O", 0.2196, 0.9589, 0.7594], ["O", 0.5615, 0.6462, 0.0294], ["O", 0.227, 0.9018, 0.253], ["Nb", 0.5276, 0.1865, 0.6608], ["Y", 0.7536, 0.3128, 0.7871], ["Nb", 0.8512, 0.8633, 0.1926], ["O", 0.6685, 0.1425, 0.7385], ["O", 0.236, 0.1605, 0.2268], ["O", 0.4219, 0.1635, 0.0616], ["O", 0.0044, 0.4246, 0.1127], ["O", 0.3989, 0.8056, 0.6851]]}, "run_times": ["r²SCAN and HSE06 on the channel's crystal in our DFT code (8 atoms): 8 s on 16 vCPUs (Intel Xeon).", "melt and quench of the insulator on the channel with PET-MAD, 10 runs (279 atoms): 1,115 to 1,796 s each on 16 vCPUs (AMD EPYC).", "r²SCAN relaxation of the stack in our DFT code, 10 runs (375 atoms): 280 to 901 s each on 16 vCPUs (Intel Xeon).", "melt, quench and vibrations of the glass with PET-MAD, on its energy's gradient, 6 runs (99 atoms): 3,350 to 3,581 s each on 4 vCPUs (AMD EPYC).", "r²SCAN relaxation of the glass in our DFT code, 6 runs (99 atoms): 157 to 786 s each on 16 vCPUs (AMD EPYC, Intel Xeon).", "levels of the glass in our DFT code, once with HSE06 and twice with dielectric-dependent PBE0, 6 runs (99 atoms): 423 to 667 s each on 16 vCPUs (Intel Xeon)."]}